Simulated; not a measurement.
{"material": "Hf₂Ga on 3C-SiC(110)", "family": "contacts to silicon carbide", "design": {"semiconductor": "3C-SiC", "face": "(110)", "contact": "Hf2Ga"}, "name": "Hf₂Ga on 3C-SiC(110)", "semiconductor": "3C-SiC", "semiconductor_face": "(110)", "contact": "Hf2Ga", "contact_structure": "relaxed from COD 1524524", "contact_space_group": "I4/mcm", "spin": "none, so any magnetic order is left out", "terminating_element": null, "segregated_element": null, "method": "Periodic cells of alternating semiconductor and contact, each with two interfaces and its own orientation of the contact, which takes the strain. The learned potential PET-MAD chose each cell's endings and arrangement. Our DFT code then relaxed all but the semiconductor's middle in r²SCAN (PAW, 480 eV). A barrier joins r²SCAN's Fermi level to the bulk's HSE06 band edges through the electrostatic potential in that middle, with spin–orbit coupling in the valence edge. It and the interface energy are means of the cell's two interfaces. The interface energy is against the bulk semiconductor and the strained contact, whose strain energy is the learned potential's, at the chemical potentials given, which are in the middle of any range that is left free, and against the pure element for any added atoms. That with no reservoir has each cell at the potentials that favour it least, of those that the two crystals allow. A relaxation has settled once its forces are under 0.12 eV/Å and the next step promises under 0.03 eV, or once they are under 0.35 eV/Å and two steps have gained under 0.03 eV.", "check_against_measurements": {"summary": "This method failed its comparison with measurements on such contacts. Against 8 published barriers of cleanly laid or reacted contacts on bare 6H-SiC, it was 0.39 eV off (root mean square), and 0.18 eV too high on average. Seven more, on oxygen-covered 3C-SiC, were 0.71 eV too low. Over all 15, the difference between two contacts was 0.51 eV off, which is worse than the 0.41 eV of predicting none, and had the right sign in only 12 of 23 pairs that differ by 0.2 eV or more. Most compounds, and interface energies, are unchecked. The calculated gaps are 0.11 to 0.14 eV under the measured ones in Hara's thesis (Kyoto University). So these values are this method's, and aren't known to be a real contact's.", "properties": {}}, "notes": ["every interface is clean and at 0 K; the search lets the outer 3 to 4 Å of each crystal mix, which for a reactive metal can take up most or all of the contact, as that may be only 11 Å thick", "the search is short and can miss the lowest arrangement, and the barriers have no image lowering or band bending", "the k-mesh is shifted to leave out the zone's centre, so states at a band's very edge aren't sampled; a negative barrier means that the Fermi level lies in the band, and its size is rough", "VASP supplied the band edges' small steps from the k-mesh to the true extrema, and the spin–orbit shift"], "electron_barrier_eV": 0.65, "hole_barrier_eV": 1.57, "hse06_band_gap_eV": 2.22, "interface_energy_J_per_m2": 1.74, "interface_energy_with_no_reservoir_J_per_m2": 1.87, "values_are": "means over the cells", "cells_without_a_result": 0, "barrier_standard_error_eV": 0.19, "barrier_standard_error_is": "from the 0.27 eV by which such a contact's cells usually scatter", "chemical_potentials_against_the_elements_eV": {"Si": -0.36, "C": -0.36, "Hf": -0.35, "Ga": -0.7}, "cells": [{"contact_face": "(101)", "contact_strains_percent": [1.1, -6.7], "area_angstrom2": 53.6, "formula": "C53Ga12Hf28Si54", "electron_barrier_eV": 0.6, "hole_barrier_eV": 1.62, "interface_energy_J_per_m2": 1.68, "k_mesh": [6, 4, 1], "largest_force_eV_per_angstrom": 0.074, "relaxation_settled": true, "thickest_mixed_layer_angstrom": 0.3, "contact_atoms": 40, "contact_atoms_over_3.6_angstrom_from_the_semiconductors": 24, "structure_from_the_learned_potential": {"lattice_angstrom": [[3.079, 4.354, 0.0], [-9.236, 4.354, 0.0], [-5.212, -0.303, 35.106]], "species": ["Hf", "Ga", "Ga", "Hf", "Hf", "Hf", "Si", "Hf", "Hf", "C", "C", "Si", "C", "Si", "Si", "C", "C", "Si", "Si", "C", "C", "Si", "C", "Si", "C", "Si", "Si", "C", "C", "Si", "Si", "C", "Si", "C", "Si", "C", "Si", "C", "Si", "C", "Si", "C", "Si", "C", "Si", "C", "Si", "C", "Si", "C", "Si", "C", "Si", "C", "Si", "C", "Si", "C", "Si", "C", "Si", "C", "Si", "C", "Si", "C", "Si", "C", "Si", "C", "Si", "C", "Si", "C", "Si", "C", "Si", "C", "Si", "C", "Si", "C", "Si", "C", "Si", "C", "Si", "C", "Si", "C", "Si", "C", "Si", "C", "Si", "C", "C", "C", "Si", "Si", "Si", "C", "Si", "C", "C", "Si", "C", "Si", "C", "Si", "Si", "Si", "C", "Si", "C", "Hf", "Hf", "Hf", "Hf", "Hf", "Ga", "Ga", "Hf", "Hf", "Hf", "Ga", "Ga", "Hf", "Hf", "Hf", "Hf", "Ga", "Ga", "Hf", "Hf", "Hf", "Hf", "Ga", "Ga", "Hf", "Hf", "Hf", "Hf", "Ga", "Ga", "Hf", "Hf"], "cartesian_positions_angstrom": [[-7.875, 4.096, -13.039], [-6.95, 6.808, -12.702], [-2.242, 4.449, -12.436], [-3.344, 1.955, -12.085], [-4.949, 5.134, -12.074], [-0.385, 2.408, -11.87], [-7.432, 5.401, -10.686], [-3.044, 7.177, -10.61], [2.65, 3.885, -10.46], [-1.667, 1.331, -10.246], [-4.489, 5.614, -10.037], [-0.042, 4.477, -10.015], [-1.53, 5.572, -9.991], [-3.07, 4.393, -10.006], [-1.544, 2.206, -8.569], [0.008, 3.289, -8.49], [-3.061, 3.312, -8.457], [1.544, 2.172, -8.431], [-4.644, 6.52, -8.42], [-6.165, 3.217, -8.427], [-6.174, 7.583, -8.419], [-4.588, 2.216, -8.384], [-1.537, 1.111, -6.989], [-6.159, 4.322, -6.961], [-7.711, 5.408, -6.944], [-0.023, -0.01, -6.95], [0.013, 4.365, -6.927], [-4.627, 5.416, -6.904], [-1.519, 5.441, -6.895], [-3.066, 4.375, -6.908], [-4.624, 6.531, -5.382], [-6.163, 3.266, -5.384], [-1.538, 6.541, -5.37], [-3.072, 3.267, -5.388], [-7.694, 6.524, -5.393], [-6.166, 7.624, -5.389], [-1.535, 2.178, -5.408], [0.009, 3.263, -5.398], [-6.157, 4.354, -3.848], [-4.618, 5.442, -3.848], [-3.079, 4.354, -3.848], [-1.539, 5.442, -3.848], [-9.236, 4.354, -3.848], [-7.696, 5.442, -3.848], [0.0, 4.354, -3.848], [-1.539, 1.088, -3.848], [-4.618, 6.531, -2.309], [-6.157, 3.265, -2.309], [-4.618, 2.177, -2.309], [-3.079, 3.265, -2.309], [-7.696, 6.531, -2.309], [-6.157, 7.619, -2.309], [-1.539, 2.177, -2.309], [0.0, 3.265, -2.309], [-6.157, 4.354, -0.77], [-4.618, 5.442, -0.77], [-3.079, 4.354, -0.77], [-1.539, 5.442, -0.77], [-6.157, 8.708, -0.77], [-7.696, 5.442, -0.77], [0.0, 4.354, -0.77], [-1.539, 1.088, -0.77], [-4.618, 6.531, 0.77], [-6.157, 3.265, 0.77], [-4.618, 2.177, 0.77], [-3.079, 3.265, 0.77], [-7.696, 6.531, 0.77], [-6.157, 7.619, 0.77], [-1.539, 2.177, 0.77], [0.0, 3.265, 0.77], [-6.157, 4.354, 2.309], [-4.618, 5.442, 2.309], [-3.079, 4.354, 2.309], [-1.539, 5.442, 2.309], [-9.236, 4.354, 2.309], [-7.696, 5.442, 2.309], [0.0, 4.354, 2.309], [-1.539, 1.088, 2.309], [-4.618, 6.531, 3.848], [-6.157, 3.265, 3.848], [-4.618, 2.177, 3.848], [-3.079, 3.265, 3.848], [-7.696, 6.531, 3.848], [-6.157, 7.619, 3.848], [-1.539, 2.177, 3.848], [0.0, 3.265, 3.848], [-6.157, 4.364, 5.388], [-4.62, 5.453, 5.395], [-3.077, 4.361, 5.381], [-1.533, 5.437, 5.367], [-9.237, 4.347, 5.417], [-7.697, 5.443, 5.409], [0.0, 4.343, 5.366], [-1.543, 1.076, 5.398], [-4.622, 2.205, 6.869], [0.003, 3.219, 6.88], [-6.157, 3.269, 6.917], [-3.072, 3.264, 6.917], [-1.558, 2.153, 6.941], [-4.621, 6.537, 6.954], [-7.681, 6.511, 6.97], [-6.168, 7.627, 7.004], [-0.084, 4.354, 8.328], [-1.563, 5.465, 8.346], [-4.606, 5.454, 8.467], [-3.101, 4.383, 8.442], [-7.661, 5.387, 8.514], [-6.093, 4.315, 8.507], [-1.533, 1.106, 8.546], [-9.224, 4.34, 8.59], [-1.401, 2.558, 9.982], [-1.217, 6.249, 10.029], [-3.092, 3.424, 10.046], [-7.346, 6.163, 10.192], [-6.226, 7.725, 10.229], [-4.172, 6.676, 10.274], [0.874, 4.21, 10.73], [-4.802, 4.008, 11.622], [-0.131, 1.743, 12.127], [-1.926, 4.559, 12.128], [-7.357, 4.367, 12.207], [-2.938, 1.954, 12.355], [-6.385, 7.034, 12.627], [0.881, 4.24, 14.008], [-3.656, 6.431, 13.783], [-1.278, 2.619, 14.367], [-5.819, 4.769, 14.213], [-3.883, 2.943, 14.697], [-8.486, 5.054, 14.766], [-6.348, 6.996, 15.958], [-1.735, 4.866, 16.021], [0.227, 2.95, 16.44], [-4.373, 5.159, 16.338], [-1.92, 1.258, 16.799], [-6.5, 3.431, 16.702], [-8.412, 5.068, 18.128], [-3.836, 2.97, 18.104], [1.757, 3.368, 18.494], [-2.878, 5.603, 18.472], [-0.903, 3.734, 18.894], [-5.536, 5.88, 18.828], [-6.472, 3.458, 20.161], [-1.812, 1.282, 20.06], [-6.004, 8.078, 20.662], [-1.423, 6.015, 20.583], [1.187, 1.986, 21.003], [-3.632, 4.387, 20.935]]}, "structure_relaxed_in_r2scan": {"lattice_angstrom": [[3.079, 4.354, 0.0], [-9.236, 4.354, 0.0], [-5.109, -0.297, 35.128]], "species": ["Hf", "Ga", "Ga", "Hf", "Hf", "Hf", "Si", "Hf", "Hf", "C", "C", "Si", "C", "Si", "Si", "C", "C", "Si", "Si", "C", "C", "Si", "C", "Si", "C", "Si", "Si", "C", "C", "Si", "Si", "C", "Si", "C", "Si", "C", "Si", "C", "Si", "C", "Si", "C", "Si", "C", "Si", "C", "Si", "C", "Si", "C", "Si", "C", "Si", "C", "Si", "C", "Si", "C", "Si", "C", "Si", "C", "Si", "C", "Si", "C", "Si", "C", "Si", "C", "Si", "C", "Si", "C", "Si", "C", "Si", "C", "Si", "C", "Si", "C", "Si", "C", "Si", "C", "Si", "C", "Si", "C", "Si", "C", "Si", "C", "Si", "C", "C", "C", "Si", "Si", "Si", "C", "Si", "C", "C", "Si", "C", "Si", "C", "Si", "Si", "Si", "C", "Si", "C", "Hf", "Hf", "Hf", "Hf", "Hf", "Ga", "Ga", "Hf", "Hf", "Hf", "Ga", "Ga", "Hf", "Hf", "Hf", "Hf", "Ga", "Ga", "Hf", "Hf", "Hf", "Hf", "Ga", "Ga", "Hf", "Hf", "Hf", "Hf", "Ga", "Ga", "Hf", "Hf"], "cartesian_positions_angstrom": [[-7.884, 4.107, -13.027], [-6.995, 6.843, -12.698], [-2.158, 4.476, -12.548], [-3.42, 2.084, -12.08], [-4.955, 5.186, -12.081], [-0.456, 2.374, -11.863], [-7.433, 5.417, -10.7], [-3.023, 7.171, -10.587], [2.629, 3.876, -10.446], [-1.664, 1.324, -10.232], [-4.488, 5.601, -10.04], [-0.06, 4.427, -10.062], [-1.533, 5.565, -9.987], [-3.079, 4.358, -10.044], [-1.542, 2.21, -8.557], [0.009, 3.293, -8.486], [-3.066, 3.306, -8.46], [1.532, 2.173, -8.438], [-4.642, 6.516, -8.413], [-6.167, 3.224, -8.418], [-6.163, 7.576, -8.408], [-4.587, 2.211, -8.383], [-1.535, 1.108, -6.98], [-6.161, 4.329, -6.95], [-7.709, 5.414, -6.939], [-0.017, -0.008, -6.943], [0.015, 4.362, -6.929], [-4.625, 5.413, -6.904], [-1.52, 5.439, -6.895], [-3.069, 4.371, -6.914], [-4.622, 6.53, -5.384], [-6.163, 3.265, -5.382], [-1.538, 6.54, -5.372], [-3.072, 3.266, -5.387], [-7.694, 6.529, -5.391], [-6.164, 7.623, -5.385], [-1.535, 2.178, -5.407], [0.008, 3.266, -5.393], [-6.157, 4.354, -3.848], [-4.618, 5.442, -3.848], [-3.079, 4.354, -3.848], [-1.539, 5.442, -3.848], [-9.236, 4.354, -3.848], [-7.696, 5.442, -3.848], [0.0, 4.354, -3.848], [-1.539, 1.088, -3.848], [-4.618, 6.531, -2.309], [-6.157, 3.265, -2.309], [-4.618, 2.177, -2.309], [-3.079, 3.265, -2.309], [-7.696, 6.531, -2.309], [-6.157, 7.619, -2.309], [-1.539, 2.177, -2.309], [0.0, 3.265, -2.309], [-6.157, 4.354, -0.77], [-4.618, 5.442, -0.77], [-3.079, 4.354, -0.77], [-1.539, 5.442, -0.77], [-6.157, 8.708, -0.77], [-7.696, 5.442, -0.77], [0.0, 4.354, -0.77], [-1.539, 1.088, -0.77], [-4.618, 6.531, 0.77], [-6.157, 3.265, 0.77], [-4.618, 2.177, 0.77], [-3.079, 3.265, 0.77], [-7.696, 6.531, 0.77], [-6.157, 7.619, 0.77], [-1.539, 2.177, 0.77], [0.0, 3.265, 0.77], [-6.157, 4.354, 2.309], [-4.618, 5.442, 2.309], [-3.079, 4.354, 2.309], [-1.539, 5.442, 2.309], [-9.236, 4.354, 2.309], [-7.696, 5.442, 2.309], [0.0, 4.354, 2.309], [-1.539, 1.088, 2.309], [-4.618, 6.531, 3.848], [-6.157, 3.265, 3.848], [-4.618, 2.177, 3.848], [-3.079, 3.265, 3.848], [-7.696, 6.531, 3.848], [-6.157, 7.619, 3.848], [-1.539, 2.177, 3.848], [0.0, 3.265, 3.848], [-6.161, 4.362, 5.388], [-4.624, 5.451, 5.392], [-3.08, 4.362, 5.384], [-1.536, 5.441, 5.371], [-9.235, 4.351, 5.415], [-7.698, 5.448, 5.406], [-0.002, 4.349, 5.366], [-1.543, 1.08, 5.397], [-4.633, 2.211, 6.877], [-0.0, 3.236, 6.882], [-6.166, 3.264, 6.905], [-3.075, 3.267, 6.922], [-1.557, 2.163, 6.935], [-4.627, 6.53, 6.955], [-7.683, 6.524, 6.964], [-6.165, 7.632, 6.994], [-0.096, 4.372, 8.336], [-1.578, 5.481, 8.364], [-4.627, 5.431, 8.466], [-3.11, 4.388, 8.447], [-7.66, 5.397, 8.501], [-6.117, 4.284, 8.517], [-1.531, 1.122, 8.548], [-9.218, 4.342, 8.584], [-1.365, 2.565, 9.972], [-1.197, 6.253, 10.061], [-3.06, 3.423, 10.049], [-7.38, 6.198, 10.153], [-6.221, 7.738, 10.224], [-4.147, 6.666, 10.257], [0.893, 4.226, 10.71], [-4.766, 3.965, 11.695], [-0.098, 1.714, 12.107], [-1.865, 4.531, 12.154], [-7.348, 4.287, 12.259], [-2.877, 1.922, 12.368], [-6.408, 6.95, 12.588], [0.878, 4.167, 14.018], [-3.66, 6.335, 13.752], [-1.29, 2.551, 14.36], [-5.842, 4.721, 14.222], [-3.919, 2.895, 14.672], [-8.503, 5.021, 14.754], [-6.344, 6.96, 15.957], [-1.724, 4.788, 15.997], [0.219, 2.902, 16.464], [-4.362, 5.126, 16.325], [-1.941, 1.224, 16.784], [-6.499, 3.389, 16.675], [-8.381, 5.044, 18.144], [-3.814, 2.958, 18.127], [1.772, 3.357, 18.466], [-2.846, 5.555, 18.456], [-0.87, 3.712, 18.93], [-5.518, 5.875, 18.791], [-6.405, 3.404, 20.032], [-1.753, 1.258, 20.098], [-5.92, 8.078, 20.698], [-1.38, 6.011, 20.602], [1.242, 2.014, 20.962], [-3.66, 4.447, 20.975]]}}, {"contact_face": "(310)", "contact_strains_percent": [3.5, -6.9], "area_angstrom2": 53.6, "formula": "C48Ga12Hf24Si48", "electron_barrier_eV": 0.7, "hole_barrier_eV": 1.52, "interface_energy_J_per_m2": 1.79, "rough_electron_barriers_at_the_semiconductors_upper_and_lower_faces_from_the_field_in_its_middle_eV": [0.63, 0.78], "k_mesh": [6, 4, 1], "largest_force_eV_per_angstrom": 0.073, "relaxation_settled": true, "thickest_mixed_layer_angstrom": 0.0, "contact_atoms": 36, "contact_atoms_over_3.6_angstrom_from_the_semiconductors": 24, "structure_from_the_learned_potential": {"lattice_angstrom": [[3.079, 4.354, 0.0], [-9.236, 4.354, 0.0], [-3.067, 2.565, 31.78]], "species": ["Hf", "Hf", "Ga", "Ga", "Hf", "Hf", "Hf", "Ga", "Hf", "Hf", "Ga", "Hf", "C", "Si", "C", "Si", "C", "Si", "Si", "C", "C", "Si", "Si", "Si", "C", "Si", "C", "C", "Si", "C", "Si", "C", "Si", "C", "Si", "C", "Si", "C", "Si", "C", "Si", "C", "Si", "C", "Si", "C", "Si", "C", "Si", "C", "Si", "C", "Si", "C", "Si", "C", "Si", "C", "Si", "C", "Si", "C", "Si", "C", "Si", "C", "Si", "C", "Si", "C", "Si", "C", "Si", "C", "Si", "C", "Si", "C", "Si", "C", "Si", "C", "Si", "C", "Si", "C", "Si", "C", "Si", "C", "Si", "C", "C", "Si", "C", "Si", "Si", "C", "Si", "C", "Si", "C", "Si", "C", "Si", "C", "Si", "C", "Hf", "Ga", "Hf", "Hf", "Ga", "Hf", "Hf", "Hf", "Ga", "Ga", "Hf", "Hf", "Hf", "Hf", "Ga", "Ga", "Hf", "Hf", "Hf", "Hf", "Ga", "Ga", "Hf", "Hf"], "cartesian_positions_angstrom": [[-4.672, 2.7, -13.019], [-7.346, 4.707, -12.922], [-0.879, 0.767, -12.698], [0.833, 2.947, -12.652], [-1.75, 3.516, -12.515], [-4.308, 5.654, -12.218], [-6.301, 7.235, -10.828], [-2.013, 5.702, -10.702], [0.384, 4.7, -10.386], [0.12, 1.533, -10.368], [-3.442, 3.57, -10.382], [-6.413, 4.023, -10.336], [0.003, 3.254, -8.55], [-4.657, 6.575, -8.506], [-6.116, 7.786, -8.54], [-1.579, 2.197, -8.417], [-3.142, 3.19, -8.425], [-7.602, 6.647, -8.388], [-1.582, 6.49, -8.39], [-6.164, 3.218, -8.361], [-4.639, 5.436, -6.973], [0.002, 4.314, -6.97], [0.026, 0.058, -6.961], [-3.11, 4.33, -6.958], [-7.655, 5.477, -6.905], [-6.16, 4.347, -6.909], [-1.549, 1.077, -6.902], [-1.558, 5.371, -6.905], [-4.618, 6.536, -5.402], [-6.154, 3.26, -5.376], [-1.543, 6.512, -5.384], [-3.095, 3.259, -5.394], [-7.683, 6.552, -5.372], [-6.144, 7.643, -5.414], [-1.547, 2.175, -5.381], [-0.0, 3.258, -5.396], [-6.157, 4.354, -3.848], [-4.618, 5.442, -3.848], [-3.079, 4.354, -3.848], [-1.539, 5.442, -3.848], [-9.236, 4.354, -3.848], [-7.696, 5.442, -3.848], [0.0, 4.354, -3.848], [-1.539, 1.088, -3.848], [-4.618, 6.531, -2.309], [-6.157, 3.265, -2.309], [-4.618, 2.177, -2.309], [-3.079, 3.265, -2.309], [-7.696, 6.531, -2.309], [-6.157, 7.619, -2.309], [-1.539, 2.177, -2.309], [0.0, 3.265, -2.309], [-6.157, 4.354, -0.77], [-4.618, 5.442, -0.77], [-3.079, 4.354, -0.77], [-1.539, 5.442, -0.77], [-6.157, 8.708, -0.77], [-7.696, 5.442, -0.77], [0.0, 4.354, -0.77], [-1.539, 1.088, -0.77], [-4.618, 6.531, 0.77], [-6.157, 3.265, 0.77], [-4.618, 2.177, 0.77], [-3.079, 3.265, 0.77], [-7.696, 6.531, 0.77], [-6.157, 7.619, 0.77], [-1.539, 2.177, 0.77], [0.0, 3.265, 0.77], [-6.157, 4.354, 2.309], [-4.618, 5.442, 2.309], [-3.079, 4.354, 2.309], [-1.539, 5.442, 2.309], [-9.236, 4.354, 2.309], [-7.696, 5.442, 2.309], [0.0, 4.354, 2.309], [-1.539, 1.088, 2.309], [-4.618, 6.531, 3.848], [-6.157, 3.265, 3.848], [-4.618, 2.177, 3.848], [-3.079, 3.265, 3.848], [-7.696, 6.531, 3.848], [-6.157, 7.619, 3.848], [-1.539, 2.177, 3.848], [0.0, 3.265, 3.848], [-6.154, 4.35, 5.403], [-4.625, 5.446, 5.38], [-3.093, 4.344, 5.367], [-1.551, 5.422, 5.392], [-9.227, 4.369, 5.388], [-7.685, 5.452, 5.398], [0.006, 4.36, 5.378], [-1.53, 1.096, 5.408], [-3.105, 3.195, 6.862], [-4.639, 6.54, 6.926], [0.022, 3.281, 6.916], [-7.667, 6.557, 6.944], [-1.522, 2.187, 6.968], [-6.154, 7.657, 6.947], [-1.571, 6.469, 6.963], [-6.159, 3.226, 6.96], [-3.124, 4.307, 8.328], [-4.643, 5.403, 8.354], [0.021, 4.458, 8.396], [-7.627, 5.443, 8.421], [0.024, 0.121, 8.443], [-1.604, 5.397, 8.526], [-6.152, 4.32, 8.511], [-1.528, 1.214, 8.583], [-1.5, 3.232, 10.216], [-7.314, 6.118, 10.32], [-4.266, 5.466, 10.433], [-4.318, 2.132, 10.605], [-5.434, 8.031, 10.664], [1.32, 4.539, 10.718], [-6.293, 3.772, 12.164], [0.302, 1.6, 12.526], [-0.685, 4.302, 12.631], [-2.333, 2.127, 12.628], [-6.032, 6.746, 12.974], [-3.354, 4.73, 12.975], [1.418, 4.263, 14.467], [-4.27, 2.036, 14.564], [-3.872, 6.896, 14.713], [-5.363, 4.646, 14.786], [-7.982, 5.215, 15.108], [-1.34, 2.981, 15.174], [-3.237, 4.674, 16.573], [-5.808, 6.816, 16.666], [0.794, 3.012, 16.973], [-0.69, 0.774, 17.032], [-0.292, 5.612, 17.208], [-5.988, 3.369, 17.257]]}, "structure_relaxed_in_r2scan": {"lattice_angstrom": [[3.079, 4.354, 0.0], [-9.236, 4.354, 0.0], [-3.057, 2.662, 31.809]], "species": ["Hf", "Hf", "Ga", "Ga", "Hf", "Hf", "Hf", "Ga", "Hf", "Hf", "Ga", "Hf", "C", "Si", "C", "Si", "C", "Si", "Si", "C", "C", "Si", "Si", "Si", "C", "Si", "C", "C", "Si", "C", "Si", "C", "Si", "C", "Si", "C", "Si", "C", "Si", "C", "Si", "C", "Si", "C", "Si", "C", "Si", "C", "Si", "C", "Si", "C", "Si", "C", "Si", "C", "Si", "C", "Si", "C", "Si", "C", "Si", "C", "Si", "C", "Si", "C", "Si", "C", "Si", "C", "Si", "C", "Si", "C", "Si", "C", "Si", "C", "Si", "C", "Si", "C", "Si", "C", "Si", "C", "Si", "C", "Si", "C", "C", "Si", "C", "Si", "Si", "C", "Si", "C", "Si", "C", "Si", "C", "Si", "C", "Si", "C", "Hf", "Ga", "Hf", "Hf", "Ga", "Hf", "Hf", "Hf", "Ga", "Ga", "Hf", "Hf", "Hf", "Hf", "Ga", "Ga", "Hf", "Hf", "Hf", "Hf", "Ga", "Ga", "Hf", "Hf"], "cartesian_positions_angstrom": [[-4.683, 2.635, -13.061], [-7.352, 4.612, -12.925], [-0.876, 0.708, -12.697], [0.825, 2.882, -12.654], [-1.779, 3.44, -12.539], [-4.324, 5.607, -12.281], [-6.282, 7.198, -10.833], [-2.008, 5.688, -10.715], [0.378, 4.656, -10.439], [0.104, 1.53, -10.331], [-3.31, 3.514, -10.365], [-6.382, 3.938, -10.389], [-0.003, 3.22, -8.576], [-4.645, 6.6, -8.488], [-6.108, 7.8, -8.55], [-1.61, 2.168, -8.424], [-3.146, 3.199, -8.403], [-7.582, 6.638, -8.398], [-1.584, 6.503, -8.39], [-6.154, 3.25, -8.373], [-4.632, 5.451, -6.965], [-0.003, 4.303, -6.973], [0.025, 0.064, -6.96], [-3.11, 4.339, -6.943], [-7.654, 5.486, -6.901], [-6.158, 4.365, -6.911], [-1.558, 1.072, -6.897], [-1.555, 5.372, -6.913], [-4.616, 6.546, -5.399], [-6.151, 3.265, -5.38], [-1.543, 6.514, -5.388], [-3.096, 3.261, -5.389], [-7.682, 6.554, -5.372], [-6.143, 7.647, -5.41], [-1.552, 2.172, -5.38], [-0.004, 3.254, -5.396], [-6.157, 4.354, -3.848], [-4.618, 5.442, -3.848], [-3.079, 4.354, -3.848], [-1.539, 5.442, -3.848], [-9.236, 4.354, -3.848], [-7.696, 5.442, -3.848], [0.0, 4.354, -3.848], [-1.539, 1.088, -3.848], [-4.618, 6.531, -2.309], [-6.157, 3.265, -2.309], [-4.618, 2.177, -2.309], [-3.079, 3.265, -2.309], [-7.696, 6.531, -2.309], [-6.157, 7.619, -2.309], [-1.539, 2.177, -2.309], [0.0, 3.265, -2.309], [-6.157, 4.354, -0.77], [-4.618, 5.442, -0.77], [-3.079, 4.354, -0.77], [-1.539, 5.442, -0.77], [-6.157, 8.708, -0.77], [-7.696, 5.442, -0.77], [0.0, 4.354, -0.77], [-1.539, 1.088, -0.77], [-4.618, 6.531, 0.77], [-6.157, 3.265, 0.77], [-4.618, 2.177, 0.77], [-3.079, 3.265, 0.77], [-7.696, 6.531, 0.77], [-6.157, 7.619, 0.77], [-1.539, 2.177, 0.77], [0.0, 3.265, 0.77], [-6.157, 4.354, 2.309], [-4.618, 5.442, 2.309], [-3.079, 4.354, 2.309], [-1.539, 5.442, 2.309], [-9.236, 4.354, 2.309], [-7.696, 5.442, 2.309], [0.0, 4.354, 2.309], [-1.539, 1.088, 2.309], [-4.618, 6.531, 3.848], [-6.157, 3.265, 3.848], [-4.618, 2.177, 3.848], [-3.079, 3.265, 3.848], [-7.696, 6.531, 3.848], [-6.157, 7.619, 3.848], [-1.539, 2.177, 3.848], [0.0, 3.265, 3.848], [-6.153, 4.347, 5.401], [-4.626, 5.445, 5.383], [-3.096, 4.342, 5.372], [-1.551, 5.42, 5.396], [-9.23, 4.369, 5.387], [-7.686, 5.448, 5.39], [0.008, 4.362, 5.375], [-1.53, 1.101, 5.406], [-3.11, 3.203, 6.872], [-4.635, 6.537, 6.928], [0.028, 3.284, 6.908], [-7.67, 6.551, 6.927], [-1.524, 2.199, 6.963], [-6.158, 7.652, 6.944], [-1.567, 6.464, 6.97], [-6.155, 3.218, 6.951], [-3.135, 4.292, 8.357], [-4.639, 5.412, 8.379], [0.041, 4.458, 8.384], [-7.636, 5.438, 8.404], [0.024, 0.11, 8.442], [-1.593, 5.371, 8.565], [-6.156, 4.334, 8.475], [-1.52, 1.235, 8.586], [-1.485, 3.271, 10.206], [-7.601, 6.204, 10.256], [-4.317, 5.463, 10.47], [-4.373, 2.152, 10.669], [-5.456, 8.034, 10.691], [1.339, 4.596, 10.727], [-6.306, 3.764, 12.253], [0.321, 1.624, 12.551], [-0.67, 4.326, 12.638], [-2.332, 2.173, 12.637], [-6.038, 6.777, 13.053], [-3.348, 4.781, 12.963], [1.414, 4.309, 14.476], [-4.266, 2.068, 14.574], [-3.86, 6.91, 14.766], [-5.357, 4.671, 14.833], [-7.986, 5.235, 15.105], [-1.343, 3.01, 15.2], [-3.225, 4.705, 16.611], [-5.804, 6.836, 16.693], [0.799, 3.046, 16.971], [-0.693, 0.813, 17.024], [-0.287, 5.644, 17.221], [-5.982, 3.374, 17.299]]}}], "notes_on_the_results": {"notes": ["the search could add or remove atoms at the chemical potentials given, as if from a reservoir, and the interface energy includes what that gained; had the two crystals been their only source, with pure elements left over, the same cells would give 1.87 J/m², or less if those elements reacted in turn"]}, "run_times": ["structure search with the learned potential PET-MAD, 2 runs (132 to 147 atoms): 727 to 736 s each on 16 vCPUs (AMD EPYC).", "r²SCAN relaxation in our DFT code, 2 runs (132 to 147 atoms): 318 to 498 s each on 16 vCPUs (Intel Xeon).", "r²SCAN single point in our DFT code (147 atoms): 1,274 s on 16 vCPUs (Intel Xeon).", "r²SCAN single point in our DFT code (132 atoms): 162 s on 16 vCPUs (Intel Xeon)."]}